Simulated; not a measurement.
{"formula": "Li2MgZrTe4", "space_group": "P2/m", "property": "band gap", "method": {"name": "HSE06, without phonons or spin–orbit coupling, but for the values that name the coupling", "program": "dft", "known_error": "In our tests on 27 semiconductors to which it gave under 1 eV, HSE06 missed the measured gap by 0.2 eV on average."}, "notes": ["The change that spin–orbit coupling makes to the gap is from HSE06 made self-consistent with it.", "The gap with the coupling is the one to compare with measurement.", "In our tests on 16 gaps under 4 eV, HSE06 with the coupling was 0.2 eV narrower than measured on average, and it can be 1 eV narrower in an ionic crystal."], "caution": "Some of these results are doubtful; see the notes after them.", "structure": {"cell": {"a": 7.217, "b": 4.143, "c": 7.303, "beta": 109.01}, "sites": [["Li", "1a", 0, 0, 0], ["Li", "1e", 0.5, 0.5, 0], ["Mg", "1f", 0, 0.5, 0.5], ["Zr", "1g", 0.5, 0, 0.5], ["Te", "2m", 0.2494, 0, 0.7414], ["Te", "2n", 0.2568, 0.5, 0.2532]], "relaxed_in": "r²SCAN+rVV10", "starting_structure": "a calculated one from the Alexandria database"}, "values": {"band_gap_eV": 0.49, "gap_type": "direct", "valence_top_at": "Γ", "conduction_bottom_at": "Γ", "least_direct_gap_eV": 0.49, "band_gap_with_spin_orbit_eV": 0.18, "least_direct_gap_with_spin_orbit_eV": 0.18}, "ground_state": {"method": "r²SCAN+rVV10", "program": "dft", "energy_above_hull_meV_per_atom": 35, "band_gap_eV": 0.21, "band_gap_with_spin_orbit_eV": 0.0, "magnetic_order": "none"}, "notes_on_the_results": {"notes": ["In so narrow a gap the coupling may have inverted the bands, which this calculation doesn't check."]}, "run_times": {"this_property": ["HSE06 single point with band energies, 4 runs (8 atoms): from 10 s (45 k-points, bands at 7 k-points) to 70 s (80 k-points, bands at 5 k-points) on 16 vCPUs, summing to 2.7 min.", "HSE06+SOC single point with band energies, 3 runs (8 atoms, 45 k-points): from 74 s to 2.7 min (both of those: bands at 7 k-points) on 16 vCPUs, summing to 5.9 min.", "Together these used 2.3 vCPU-hours."]}}